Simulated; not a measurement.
{"formula": "Na3CePu2S6", "space_group": "C2/m", "property": "relaxed structure and formation energy", "method": {"name": "r²SCAN", "program": "dft", "known_error": "On compounds of Pa to Cm in our tests, with or without rVV10, it missed over 50 measured formation enthalpies by 0.07 to 0.08 eV per atom and 147 volumes by 2.2% on average."}, "notes": ["A learned potential took the relaxation's first steps, and DFT finished it. No distortion of lower symmetry was looked for, except any that an order of spins or orbitals brings, so the crystal may be unstable against one.", "The values with spin–orbit coupling rest on a further run, with no atom moved and the spins started along c. All the others leave it out. With Pa to Cm we haven't tested the coupling's effect on the formation energy against measurement, and it can differ much between functionals and between programs.", "The hull is built from a list of measured and predicted phases of these elements, in the same method. Most of those were relaxed by a learned potential and then loosely by DFT, which in a few left the potential's cell as it was.", "In our tests the cohesive energies of Th to Cm missed by up to 1 eV per atom.", "The density takes Pu's mass number as 244.", "A label such as Na1 counts that element's sites, in the structure's order.", "The formation energy is relative to bcc Na, fcc Ce, distorted δ-Pu (not its usual form, antiferromagnetic in r²SCAN, unlike the real metal) and orthorhombic S₈.", "Our list of phases has no other structure of this formula, so none was compared.", "r²SCAN leaves the 4f electron of trivalent Ce at the Fermi level, which can make an insulator a metal. A partly filled 4f shell has several states in r²SCAN, and a calculation can end in one that is up to 0.1 eV per atom above the lowest.", "A partly filled 5f shell has several states in r²SCAN, and a calculation can end in one that is up to 0.1 eV per atom above the lowest, with another gap and another ranking of the magnetic orders.", "The moments on plutonium are the spins alone, without the orbital moment, which opposes the spin and is usually as large or larger. The real moments on plutonium, and their order, may be quite different, or they may vanish. With five 5f electrons plutonium's real moment is about 1 μB at most, and with six it is zero, so a larger spin here doesn't mean a larger real moment.", "Plutonium has no stable isotope, so this crystal is radioactive.", "r²SCAN can choose the wrong magnetic order, or give one to a crystal that really has none.", "The moment on Ce is the spin alone, without the orbital moment, which opposes the spin and is usually larger."], "caution": "Some of these results are doubtful; see the notes after them.", "structure": {"cell": {"a": 7.107, "b": 12.404, "c": 7.01, "beta": 109.89}, "sites": [["Na", "2a", 0, 0, 0], ["Na", "4g", 0, 0.3328, 0], ["Ce", "2d", 0, 0.5, 0.5], ["Pu", "4h", 0, 0.1666, 0.5], ["S", "4i", 0.2393, 0, 0.7331], ["S", "8j", 0.246, 0.3314, 0.7319]], "relaxed_in": "r²SCAN", "before_relaxation": {"source": "a calculated one from the Alexandria database", "space_group": "C2/m", "cell": {"a": 7.053, "b": 12.217, "c": 7.028, "beta": 109.54}, "sites": [["Na", "2a", 0, 0, 0], ["Na", "4g", 0, 0.3327, 0], ["Ce", "2d", 0, 0.5, 0.5], ["Pu", "4h", 0, 0.1666, 0.5], ["S", "4i", 0.24, 0, 0.7281], ["S", "8j", 0.2439, 0.332, 0.7276]]}}, "values": {"formation_energy_eV_per_atom": -1.991, "energy_above_hull_meV_per_atom": 0, "cohesive_energy_eV_per_atom": 4.61, "band_gap_eV": 0.25, "gap_is_direct": true, "least_direct_gap_eV": 0.25, "density_g_per_cm3": 5.08, "volume_Å3_per_atom": 24.21, "magnetic_order": "ferromagnetic", "kind_of_order_is_decided_in_this_method": false, "net_moment_μB_per_formula_unit": 11.0, "formation_energy_with_spin_orbit_eV_per_atom": -1.978, "band_gap_with_spin_orbit_eV": 0.32, "dimensions_of_bonding": 3, "is_polar": false, "nearest_neighbours_Å": {"Pu–S": 2.81, "Ce–S": 2.85, "Na–S": 2.93}, "neighbours": {"Na1": "6 S (2 at 2.93 and 4 at 2.98 Å) [NaS₆ octahedron]", "Na2": "6 S (2 at 2.94, 2 at 2.97 and 2 at 2.98 Å) [NaS₆ octahedron]", "Ce": "6 S (4 at 2.85 and 2 at 2.86 Å) [CeS₆ octahedron, angles 86 to 94°]", "Pu": "6 S (2 at 2.81 and 4 at 2.82 Å) [PuS₆ octahedron, angles 86 to 94°]", "S1": "2 Pu at 2.82 Å, 1 Ce at 2.86 Å and 3 Na (1 at 2.93 and 2 at 2.98 Å)", "S2": "2 Pu at 2.81 and 2.82 Å, 1 Ce at 2.85 Å and 3 Na (1 at 2.94, 1 at 2.97 and 1 at 2.98 Å)"}, "lowest_mixture_of_other_formulas": [{"formula": "NaPuS2", "space_group": "R-3m", "share_of_atoms": 0.667, "formation_energy_eV_per_atom": -1.938, "structure_is_by_analogy": true}, {"formula": "NaCeS2", "space_group": "R-3m", "share_of_atoms": 0.333, "formation_energy_eV_per_atom": -2.094, "structure_is_from": "the Materials Project"}], "energy_above_that_mixture_meV_per_atom": -1}, "notes_on_the_results": {"notes": ["Through its 6 S, each Na shares edges with 6 Na, 2 Ce and 4 Pu, and corners with 2 Ce and 4 Pu. Through its 6 S, Ce shares edges with 6 Na and 6 Pu, and corners with 6 Na. Through its 6 S, Pu shares edges with 6 Na, 3 Ce and 3 Pu, and corners with 6 Na.", "The magnetic order is undecided, since the lowest states are too close to rank with confidence.", "The gap depends on the order: in r²SCAN and on the same k-points, another state, with a net moment of 1.0 μB per formula unit, has a gap that is 0.12 eV wider.", "The band gap is direct, at Γ. Both edges of the gap belong to the majority spin. The conduction bands are as low at the zone-boundary point k = (0, 0, 0.5), to within 0.01 eV. r²SCAN puts the filled 5f levels of plutonium too high and the empty ones too low, so the real gap may be much wider than r²SCAN's. Here k is in the reciprocal axes of the conventional cell.", "Spin–orbit coupling changes the gap by at most a third, and on average narrows the direct gaps by under a third of the least one, so the bands are taken not to be inverted by it."]}, "run_times": {"relaxation_and_ground_state": ["The learned potential PET-OMat, first guess at the structure, which DFT may not use (12 atoms): 12 s on 4 vCPUs (AMD EPYC).", "r²SCAN single point, 4 runs (12 atoms, spin-polarised): from 1.9 min to 15 min (both of those: 4×4×4 k-mesh, light settings) on 4 vCPUs (Intel Xeon), summing to 25 min.", "r²SCAN single point, 19 runs (spin-polarised): from 30 s to 6.0 min (both of those: 24 atoms, 32 k-points, light settings) on 16 vCPUs, summing to 43 min.", "r²SCAN single point (48 atoms, 48 k-points, spin-polarised): 39 min on 32 vCPUs (Intel Xeon).", "r²SCAN relaxation, 2 runs (spin-polarised): 3.0 min (24 atoms, 32 k-points, 5 steps) and 5.0 min (12 atoms, 80 k-points, 6 steps) on 16 vCPUs.", "r²SCAN relaxation (48 atoms, 16 k-points, spin-polarised, 4 steps): 50 min on 32 vCPUs (Intel Xeon).", "r²SCAN relaxation, with its SCF unconverged (48 atoms, 16 k-points, spin-polarised): 20 min on 16 vCPUs (Intel Xeon).", "r²SCAN single point with band energies, 2 runs (12 atoms, 192 k-points, spin-polarised): 2.4 min (bands at 147 k-points) and 4.5 min (bands at 24 k-points) on 16 vCPUs.", "r²SCAN single point with band energies (12 atoms, 36 k-points, bands at 15 k-points, spin-polarised): 9.8 min on 4 vCPUs (Intel Xeon).", "r²SCAN+SOC single point with band energies, 2 runs (12 atoms, 36 k-points): 7.5 min (bands at 15 k-points) and 12 min (with a search for the band edges over many further k-points) on 16 vCPUs (Intel Xeon).", "Together these used 75 vCPU-hours."]}}